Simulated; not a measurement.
{"formula": "InSe2", "space_group": "C2/m", "property": "surface energy and band edges", "of": {"face": "(0 0 1)", "termination": "Se, with In at 1.29 Å beneath it as cut"}, "method": {"name": "r²SCAN+rVV10 on a slab, with HSE06 for the band edges that are marked so", "program": "dft", "known_error": "In our tests on ten faces, ionisation energies were on average 0.4 eV off in HSE06 and 0.8 in r²SCAN, and up to 1.1 and 1.7 too low (MgO), and seven faces' affinities 0.3 and 0.4 eV off on average, and up to 0.9 and 1.2; the surface energy is untested."}, "notes": ["Layers, chains or molecules can stay where the learned potential left them, with forces under the limit, so the outer atoms' moves are unsure.", "The cut breaks no bond between nearest neighbours.", "The slab is bare and stoichiometric. A learned potential (PET-OMat) chose its cut and starting positions, from which r²SCAN+rVV10 relaxed it, with its middle held. A reconstruction may have been missed."], "caution": "The crystal's structure or ground state is in some doubt; see the notes after the results.", "structure": {"cell": {"a": 7.285, "b": 3.909, "c": 11.072, "beta": 96.51}, "sites": [["In", "4i", 0.0213, 0, 0.2512], ["Se", "4i", 0.3174, 0, 0.866], ["Se", "4i", 0.4055, 0, 0.4062]], "relaxed_in": "r²SCAN+rVV10", "starting_structure": "a calculated one from the Alexandria database", "slab": {"atoms": 12, "thickness_A": 22.0, "surface_cell": {"a": 3.91, "b": 4.13, "gamma": 118.2}}}, "values": {"surface_energy_J_per_m2": 0.15, "cleavage_energy_meV_per_A2": 18.3, "ionisation_energy_eV": 5.85, "electron_affinity_eV": 5.36, "ionisation_energy_hse06_eV": 6.05, "electron_affinity_hse06_eV": 5.19, "gap_at_face_eV": 0.49, "tensile_surface_stress_averaged_over_directions_N_per_m": 0.2, "outer_atoms_move_out_from_slab_middle_A": {"Se": 0.0}}, "ground_state": {"method": "r²SCAN+rVV10", "program": "dft", "energy_above_hull_meV_per_atom": 49, "magnetic_order": "none"}, "notes_on_the_results": {"notes": ["The remaining notes are on the crystal's structure and ground state.", "In r²SCAN+rVV10, a gap as narrow as this crystal's is often half the real one, or less."]}, "run_times": {"this_property": ["The learned potential PET-OMat, first guess at the structure, which DFT may not use (6 atoms): 12 s on 4 vCPUs (AMD EPYC).", "The learned potential PET-OMat, screening and relaxations of candidate slabs, 2 runs (at most 128 atoms): 66 s (1 face) and 2.8 min (13 faces) on 16 vCPUs (AMD EPYC).", "r²SCAN+rVV10 relaxation in a fixed cell (6 atoms, 36 k-points, cell with vacuum, 4 steps): 7 s on 4 vCPUs (AMD EPYC 9R45).", "r²SCAN+rVV10 single point, 2 runs (6 atoms): 8 s (64 k-points, cell with vacuum) and 11 s (256 k-points) on 4 vCPUs (Intel Xeon 6975P-C).", "r²SCAN+rVV10 relaxation in a fixed cell, 3 runs (cell with vacuum): from 9 s (12 atoms, 36 k-points, 2 steps) to 53 s (42 atoms, 12 k-points, 5 steps) on 16 vCPUs (AMD EPYC), summing to 1.7 min.", "r²SCAN+rVV10 single point, 4 runs (cell with vacuum): from 9 s (12 atoms, 64 k-points) to 42 s (42 atoms, 21 k-points) on 16 vCPUs (AMD EPYC), summing to 90 s.", "r²SCAN+rVV10 single point, 2 runs (6 atoms): 7 s (25 k-points, cell with vacuum) and 21 s (252 k-points) on 4 vCPUs (AMD EPYC).", "r²SCAN+rVV10 single point with band energies, 2 runs (cell with vacuum): 9 s (12 atoms, 64 k-points, bands at 34 k-points) and 59 s (42 atoms, 21 k-points, bands at 26 k-points) on 16 vCPUs (AMD EPYC).", "r²SCAN+rVV10 single point with band energies, 2 runs (6 atoms, bands at 1 k-point): 9 s (144 k-points) and 10 s (98 k-points) on 4 vCPUs (AMD EPYC).", "HSE06 single point with band energies (6 atoms, 98 k-points, bands at 6 k-points): 17 s on 16 vCPUs (AMD EPYC).", "HSE06 single point, 2 runs (cell with vacuum): 10 s (6 atoms, 25 k-points) and 2.3 min (30 atoms, 8 k-points) on 16 vCPUs (AMD EPYC).", "Together these used 3.0 vCPU-hours.", "These runs were for 2 cuts of its faces together."]}}